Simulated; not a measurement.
{"formula": "NiPdTe6", "space_group": "R-3", "property": "optical response and colour of a metal", "method": {"name": "r²SCAN+rVV10", "program": "dft", "known_error": "In our tests on 21 metals, its reflectance near 633 nm missed the measured one by 4 percentage points in the median, but by 19 to 28 in copper, TiN and AuAl₂, and in an earlier test by 38 in VN."}, "notes": ["The spectrum is that of independent particles, without local fields or spin–orbit coupling. The free electrons' damping isn't calculated, but taken as 0.1 eV. The transitions between bands are smeared by 0.1 eV, and their lifetimes, which would smooth peaks and dips, are left out.", "A reflectance is a flat surface's at normal incidence, and the colour is that of its mirror reflection in daylight. They and ε are means over polarisations. The film is free-standing and has that mean ε, and the sunlight is AM1.5G. The sphere is far smaller than the wavelength, and a value for a range is a mean over photon energy.", "The lowest plasmon is taken as the first energy at which ε₁ rises through zero with an ε₂ under 2, or under 5 if that zero is sharp. The strongest peak of energy loss can lie far higher. Over 8 eV ε₁ often grazes zero, so the plasmon can be many eV wide, and another zero could have counted. Its energy hasn't been tested against measurement."], "structure": {"cell": {"a": 6.584, "c": 15.762}, "sites": [["Ni", "3a", 0, 0, 0], ["Pd", "3b", 0, 0, 0.5], ["Te", "18f", 0.0143, 0.3118, 0.7493]], "relaxed_in": "r²SCAN+rVV10", "starting_structure": "a calculated one from the Alexandria database"}, "values": {"unscreened_plasma_energy_of_free_electrons_eV": 4.2, "least_unscreened_plasma_energy_over_polarisations_eV": 3.76, "polarisation_of_plasmon_and_onset": "along c", "lowest_plasmon_eV": 17.52, "interband_onset_eV": null, "reflectance_percent": {"450 nm": 70, "550 nm": 73, "633 nm": 71, "650 nm": 71}, "permittivity_at_633_nm": {"ε1": -16, "ε2": 28}, "interband_ε2": {"0.5 eV": 98, "0.75 eV": 91, "1 eV": 77, "1.25 eV": 50, "1.5 eV": 36, "2 eV": 27, "3 eV": 10, "5 eV": 3.2}, "plasmonic_quality_−ε1/ε2_at_633_nm": 0.57, "colour_CIELAB": {"L*": 88, "a*": -2, "b*": 1, "C*": 2}, "sunlight_absorbed_by_an_opaque_piece_percent": 27, "daylight_through_a_10_nm_film_percent": 16, "width_of_hyperbolic_range_eV": 0.0, "absorption_of_a_small_sphere_in_water_um2_per_um3": {"400 to 700 nm": 12, "700 to 1350 nm": 2.9}, "mean_interband_ε2_from_800_to_2500_nm": 70}, "ground_state": {"method": "r²SCAN+rVV10", "program": "dft", "energy_above_hull_meV_per_atom": 98, "magnetic_order": "none"}, "notes_on_the_results": {"notes": ["The free electrons' plasma energy is 4.20 eV (3.8 across c and 5.0 along c). The plasmon is given for light polarised along c, where the crystal conducts best. That polarisation's ε₁ first rises through zero at 0.64 eV, but with an ε₂ of 114 that is too damped to count as a plasmon. The lowest zero that is sharp, or has little loss, is the plasmon at 17.52 eV.", "Up to 8 eV, the mean ε₂ of the transitions between bands has a local peak of 5.8 at 6.0 eV. For light polarised along c, the ε₂ of the transitions between bands is already over 1 at 0.3 eV, the lowest energy that is looked at, so no onset is given. A clear window, in which it stays under 1 just above the plasmon, is looked for only where the plasmon lies under 5 eV.", "At 633 nm, depending on the polarisation, it reflects 68% across c and 76% along c, a contrast of 7 points by the unrounded values.", "Between 0.5 and 5 eV, a small sphere of it in water absorbs with its most prominent peak at 4.80 eV, where its cross-section for each volume is 117 μm² per μm³ and ε is −1.7 + 3.2i for the polarisation that absorbs most. The sphere's plasmon needs ε₁ near −3.5 and a small ε₂.", "From 5.11 eV to 6.02 eV, ε₁ is negative for one polarisation and positive for another. But to count as hyperbolic it has to be larger in size than ε₂ in both, and no such range is 0.05 eV wide. Within that stretch it comes nearest at 5.60 eV, where ε is 1.7 + 4.7i across c and −1.6 + 3.2i along c."]}, "run_times": {"this_property": ["r²SCAN+rVV10 single point with independent-particle optics (8 atoms, 7×7×7 k-mesh, 132 bands, k·p interpolation between the k-points): 82 s on 4 vCPUs (AMD EPYC)."]}}